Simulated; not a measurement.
{"formula": "Cr4Co8Al3Ge", "space_group": "R-3m", "property": "magnetic ground state among collinear orders", "method": {"name": "r²SCAN", "program": "dft", "known_error": "On metals of V to Ni other than oxides and halides in our tests, it told rightly whether a magnet has a net moment or is an antiferromagnet in 82 of 96, made strong magnets' net moments 14% too large on average, and gave moments to 13 of 22 that have no magnetic order. Its competing phases and elements may have used any of our builds. Put on one zero, their energies agreed within 0.13 meV per atom in nine of ten, but about one magnetic run in fifty ended in another state."}, "notes": ["The moments are spins alone, and a site's is that within a sphere whose radius is about 0.4 of its atom's shortest bond.", "A label such as Cr1 counts that element's sites, in the structure's order.", "The polarisation is averaged over about 0.1 eV.", "r²SCAN puts the magnetic metals Cr, Fe and Co too low in energy beside many of their compounds, so one that has been made can seem unstable, most of all where that element is among its competing phases.", "In our tests r²SCAN made most magnetic metals' net moments too large, a few by over half. A weak moment can be several times too large, and even a large one may not be real."], "caution": "Some of these results are doubtful; see the notes after them.", "structure": {"cell": {"a": 4.009, "c": 39.293}, "sites": [["Cr", "6c", 0, 0, 0.1243], ["Cr", "6c", 0, 0, 0.375], ["Co", "6c", 0, 0, 0.0623], ["Co", "6c", 0, 0, 0.1872], ["Co", "6c", 0, 0, 0.3126], ["Co", "6c", 0, 0, 0.4378], ["Al", "3a", 0, 0, 0], ["Al", "6c", 0, 0, 0.2501], ["Ge", "3b", 0, 0, 0.5]], "relaxed_in": "r²SCAN", "starting_structure": "a calculated one, made by putting other elements into a structure from the Materials Project or the Crystallography Open Database and relaxing it with the learned potential PET-OMat"}, "values": {"magnetic_order": "ferromagnetic", "kind_of_order_is_decided_in_this_method": false, "net_moment_μB_per_formula_unit": 13.0, "magnetisation_T": 0.83, "site_moments_μB": {"Cr1": 1.81, "Cr2": 1.58, "Co1": 0.92, "Co2": 0.89, "Co3": 0.9, "Co4": 0.95, "Al1": -0.09, "Al2": -0.08, "Ge": -0.04}, "spin_polarisation_at_fermi_level_percent": 98, "whole_band_gap_of_the_insulating_spin_eV": 1.5, "list_of_orders": [{"order": "parallel spins", "energy_meV_per_magnetic_atom": 0}, {"order": "spins opposed in none of the Co1–Cr1 pairs at 2.43 Å, none of the Co4–Cr1 pairs at 2.44 Å, 1/4 of the Co3–Cr2 pairs at 2.46 Å and none of the Co2–Cr1 pairs at 2.47 Å", "energy_meV_per_magnetic_atom": 8.6}, {"order": "spins opposed in none of the Co1–Cr1 pairs at 2.43 Å, none of the Co4–Cr1 pairs at 2.44 Å, none of the Co3–Cr2 pairs at 2.46 Å and 1/4 of the Co2–Cr1 pairs at 2.47 Å", "energy_meV_per_magnetic_atom": 15.9}, {"order": "spins opposed in all of the Co1–Cr1 pairs at 2.43 Å, none of the Co4–Cr1 pairs at 2.44 Å, none of the Co3–Cr2 pairs at 2.46 Å and none of the Co2–Cr1 pairs at 2.47 Å", "energy_meV_per_magnetic_atom": 27}, {"order": "Co opposed to Cr (spins opposed in all of the Co1–Cr1 pairs at 2.43 Å, all of the Co4–Cr1 pairs at 2.44 Å, all of the Co3–Cr2 pairs at 2.46 Å and all of the Co2–Cr1 pairs at 2.47 Å) (2.2 μB on Cr)", "energy_meV_per_magnetic_atom": 173}]}, "ground_state": {"method": "r²SCAN", "program": "dft", "energy_above_hull_meV_per_atom": 50}, "notes_on_the_results": {"notes": ["By their coarse meshes of k-points, the list's energies can be several meV off.", "The magnetic order is undecided, since the lowest states are too close to rank with confidence. One of them has opposed spins and no net moment, and the values are for another.", "This is the lowest state found from 55 collinear starts. The list's distances and energies, per Cr or Co atom, are from rougher runs with fewer k-points, on the structure relaxed from parallel spins. With the two compared states relaxed and with the full k-points, the best other state lies 3.4 meV per Cr or Co atom higher. The list leaves out further states, from +22 up.", "It is a half-metal, with its gap in the minority spin."]}}